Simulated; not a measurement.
{"formula": "AlGeTe3", "space_group": "P-31m", "property": "Seebeck coefficient against doping and temperature", "of": {"carriers": "electrons"}, "method": {"name": "Boltzmann equation at a constant relaxation time, on HSE06's bands with spin–orbit coupling, as our own script fitted them to its levels and r²SCAN's", "program": "The DFT code and BoltzTraP2 26.3.1", "known_error": "In our only tests with gaps over 1 eV in r²SCAN, on three oxides and TiCoSb, whose gaps reach 2.2 eV, it fell short of all 14 measured coefficients, typically by a third."}, "notes": ["BoltzTraP2 interpolated the bands from 299 k-points that symmetry leaves distinct, and misses further points near the edges by about 2 meV.", "Each mass is that of one parabolic band with as many electrons and the same conductivity or Seebeck coefficient.", "The values without an axis are for grains of all orientations side by side.", "While one sign of carrier conducts, the coefficient depends on how the relaxation time changes with energy, and not on its length. The second set of values has scattering in proportion to the density of states, which in doped crystals missed measurements by more, nearly always falling short, and sometimes had the wrong sign.", "The highest power factor is sought among the dopings of 10¹⁷ to 10²¹ per cm³ that give the coefficient the carriers' own sign, and leave the Fermi level within 0.5 eV of the gap.", "Doping only moves the Fermi level in the static crystal's bands, which is crude at 10²¹ per cm³. Phonon drag and polarons are left out, and whether the crystal can be so doped or so heated isn't calculated.", "The remaining notes are on the crystal's structure and ground state.", "The gap in r²SCAN+rVV10 is typically 20 to 30% too narrow, by our tests.", "With spin–orbit coupling a gap in r²SCAN+rVV10 is usually too narrow, so it needn't be nearer the real one than the gap without."], "caution": "Some of these results are doubtful; see the notes after them.", "values": {"net_doping_per_cm3": [1e+18, 1e+19, 1e+20, 1e+21], "seebeck_coefficient_microvolt_per_K": {"300 K": [-459, -282, -171, -59], "600 K": [-642, -447, -265, -104], "900 K": [-709, -511, -318, -138]}, "seebeck_coefficient_with_scattering_by_density_of_states_microvolt_per_K": {"300 K": [-330, -144, -35, -40], "600 K": [-477, -283, -123, -64], "900 K": [-574, -379, -198, -84]}, "seebeck_coefficient_by_axis_microvolt_per_K": {"a": {"300 K": [-468, -292, -181, -61], "600 K": [-654, -458, -274, -108], "900 K": [-716, -519, -324, -142]}, "c": {"300 K": [-439, -260, -144, -47], "600 K": [-608, -413, -235, -89], "900 K": [-680, -483, -291, -120]}}, "conductivity_over_relaxation_time_1e18_per_ohm_m_s": {"300 K": [0.066, 0.65, 6.2, 51], "600 K": [0.058, 0.57, 5.6, 48], "900 K": [0.051, 0.51, 5.0, 44]}, "conductivity_over_relaxation_time_by_axis_1e18_per_ohm_m_s": {"a": {"300 K": [0.067, 0.67, 6.8, 62], "600 K": [0.065, 0.65, 6.4, 58], "900 K": [0.06, 0.6, 5.9, 54]}, "c": {"300 K": [0.063, 0.61, 5.1, 28], "600 K": [0.043, 0.43, 3.9, 26], "900 K": [0.033, 0.32, 3.1, 24]}}, "undoped_seebeck_coefficient_microvolt_per_K": {"900 K": -146}, "undoped_seebeck_coefficient_with_scattering_by_density_of_states_microvolt_per_K": {"900 K": 125}, "undoped_seebeck_coefficient_by_axis_microvolt_per_K": {"a": {"900 K": -106}, "c": {"900 K": -332}}, "undoped_conductivity_over_relaxation_time_1e18_per_ohm_m_s": {"900 K": 0.0018}, "undoped_conductivity_over_relaxation_time_by_axis_1e18_per_ohm_m_s": {"a": {"900 K": 0.0022}, "c": {"900 K": 0.00095}}, "undoped_carriers_of_each_sign_per_cm3": {"900 K": 2e+16}, "fermi_level_above_the_conduction_band_bottom_eV": {"300 K": [-0.05, 0.01, 0.1, 0.24], "600 K": [-0.2, -0.08, 0.05, 0.23], "900 K": [-0.39, -0.21, -0.03, 0.2]}, "conductivity_mass_in_electron_masses": {"300 K": [0.43, 0.43, 0.45, 0.56], "600 K": [0.49, 0.49, 0.51, 0.59], "900 K": [0.56, 0.56, 0.57, 0.64]}, "seebeck_mass_in_electron_masses": {"300 K": [0.76, 0.88, 1.6, 2.0], "600 K": [1.6, 1.6, 1.8, 1.9], "900 K": [1.8, 1.8, 1.8, 1.8]}, "highest_power_factor_over_relaxation_time_1e10_W_per_m_K2_s": {"300 K": 26, "600 K": 59, "900 K": 86}, "doping_at_that_power_factor_per_cm3": {"300 K": 3e+20, "600 K": 5e+20, "900 K": 7e+20}, "seebeck_coefficient_at_that_power_factor_microvolt_per_K": {"300 K": -114, "600 K": -151, "900 K": -166}, "gap_of_these_bands_eV": 1.39}, "structure": {"cell": {"a": 6.935, "c": 7.166}, "sites": [["Al", "2c", "1/3", "2/3", 0], ["Ge", "2e", 0, 0, 0.1662], ["Te", "6k", 0.3623, 0, 0.2469]], "relaxed_in": "r²SCAN+rVV10", "starting_structure": "a calculated one, made by putting other elements into a structure from the Materials Project or the Crystallography Open Database and relaxing it with the learned potential PET-OMat"}, "ground_state": {"method": "r²SCAN+rVV10", "program": "dft", "energy_above_hull_meV_per_atom": 0, "magnetic_order": "none"}, "notes_on_the_results": {"notes": ["The bands are r²SCAN's, corrected by a fit to HSE06's own levels at 37 k-points. Near the edges the fit misses a point that is left out of it by about 6 meV, on average.", "The bands have a gap of 1.39 eV, against a gap of 1.16 eV in r²SCAN with spin–orbit coupling.", "Within 0.3 eV of their bottom, the conduction bands have minima at Γ (one valley), at a point near k = (0.67, −0.33, 0.32) (2 valleys, 0.08 eV higher), at Γ (one valley, 0.09 eV higher), at a point near k = (0.33, 0.33, 0.18) (2 valleys, 0.10 eV higher) and further off at other points. Here k is in the reciprocal axes of the conventional cell. Valleys with a barrier of under 15 meV between them count as one.", "The undoped values hang on the gap, and the coefficient above all on the assumption that electrons and holes have the same relaxation time. At 900 K the two sets disagree even in its sign, so the bands alone don't settle it. At 900 K they hold only for a perfect crystal, since a real one's defects can outnumber so few carriers. At 300 and 600 K the gap is too wide for the sums to give them."]}, "run_times": {"this_property": ["r²SCAN single point, 2 runs (10 atoms): 7 s (4×4×4 k-mesh) and 8 s (150 k-points) on 4 vCPUs (AMD EPYC).", "r²SCAN single point with band energies, 4 runs (10 atoms, 4×4×4 k-mesh): from 7 s (bands at 35 k-points) to 35 s (bands at 60 k-points) on 4 vCPUs, summing to 67 s.", "r²SCAN+SOC single point with band energies, 9 runs (10 atoms, 4×4×4 k-mesh): from 10 s (bands at 3 k-points) to 36 s (bands at 102 k-points) on 16 vCPUs (AMD EPYC), summing to 3.1 min.", "Gaussian-process model of a hybrid's correction to the bands, 3 runs: 1 to 2 s each on 4 vCPUs (Intel Xeon), summing to 5 s.", "HSE06+SOC single point with band energies, 3 runs (10 atoms, 3×3×3 k-mesh, light settings): from 78 s (bands at 9 k-points) to 90 s (bands at 12 k-points) on 32 vCPUs (AMD EPYC), summing to 4.2 min.", "BoltzTraP2, band interpolation and Boltzmann transport (10 atoms, 9 bands, 299 irreducible k-points): 8 s on 4 vCPUs (Intel Xeon).", "BoltzTraP2, band interpolation and search for valleys (10 atoms, 9 bands, 299 irreducible k-points): 7 s on 4 vCPUs (Intel Xeon).", "Together these used 3.2 vCPU-hours."]}}